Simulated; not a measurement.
{"material": "amorphous Si₀.₆La₀.₄O₁.₈ on Ge", "family": "amorphous insulators on silicon, germanium and other cubic channels", "design": {"channel": "Ge", "host": "Si", "guest": "La", "share": 0.4, "nitrogen": 0}, "what": "one cell of amorphous Si₀.₆La₀.₄O₁.₈", "formula": "La16O72Si24", "method": "Quenched from the melt with the learned potential PET-MAD, which also gave the vibrations, and relaxed with its cell in r²SCAN (our DFT code). The gap with vibrations is from one snapshot, so its difference from the gap at rest is noisy. A gap is at Γ. It passes over one filled level for every 20 anions, and up to as many empty ones that are spread over fewer than ten atoms. The optical permittivity is from r²SCAN in VASP.", "check_against_measurements": {"summary": "This method failed its check, against internal photoemission from one group on 12 channels and photoemission from seven groups on silicon. Between channels, a change in the insulator's conduction edge over the channel's valence edge was 0.68 eV off (root mean square), where 0.5 was allowed and predicting no change gives 0.70. A change of insulator was 0.69 eV off for electrons, against 0.64, and 0.87 for holes, against 0.92. Without silica, both were about twice as far off as predicting no change. Against internal photoemission, the conduction edges of insulators other than silica lay 0.5 eV too low on silicon, on average, and 0.5 eV too high on germanium. Barriers for holes were 0.7 eV too high on average, and Al₂O₃'s and HfO₂'s on silicon 0.9 to 2.3 eV too high. Nine of the alloy channels weren't compared, SiGe among them. The channel's gap, which the barrier for electrons subtracts, is unchecked, as are the density, the permittivity and the bonds.", "properties": {}}, "caveats": ["By our own rule, a cell is partly crystallised if its cations' strongest Bragg peak is over half a perfect crystal's. Glassy ones have 0.15 to 0.4 of it, and some lie between.", "The hybrid's gaps of these glasses can miss those of real films by about 2 eV either way. Silica's is 9.9 eV against a measured 8.9 (Afanas'ev and Stesmans, 2000)."], "quench_ps": 13.8, "partly_crystallised": false, "density_g_cm3": 4.151, "optical_permittivity_zz": 3.018, "gap_ev": {"r2scan": 5.129, "hse06": 6.299, "dielectric_dependent_pbe0": 7.837, "dielectric_dependent_pbe0_with_vibrations": 7.383}, "cations": {"La": {"anions_around": 7.438, "median_bond_angstrom": 2.514}, "Si": {"anions_around": 4.0, "median_bond_angstrom": 1.627}}, "largest_force_left_ev_angstrom": 0.055, "structure_from_learned_potential": {"lattice_angstrom": [[11.735, 0.0, 0.0], [0.0, 11.735, 0.0], [0.0, 0.0, 11.735]], "sites_fractional": [["Si", 0.2982, 0.7362, 0.0457], ["La", 0.1578, 0.2649, 0.6542], ["O", 0.6288, 0.4552, 0.7047], ["Si", 0.5518, 0.5464, 0.3337], ["O", 0.166, 0.5366, 0.3013], ["O", 0.5304, 0.0976, 0.0529], ["Si", 0.4538, 0.1567, 0.9571], ["Si", 0.7245, 0.7277, 0.0521], ["Si", 0.8503, 0.2069, 0.5862], ["O", 0.8134, 0.0715, 0.9221], ["Si", 0.3019, 0.2704, 0.4187], ["O", 0.99, 0.5298, 0.8672], ["O", 0.474, 0.9264, 0.2982], ["O", 0.3761, 0.7838, 0.1497], ["O", 0.3079, 0.7574, 0.7509], ["O", 0.7125, 0.001, 0.7326], ["O", 0.191, 0.4172, 0.7838], ["O", 0.2286, 0.6244, 0.0772], ["O", 0.7784, 0.801, 0.9495], ["Si", 0.7161, 0.4975, 0.1195], ["O", 0.5953, 0.4407, 0.4101], ["O", 0.1174, 0.1054, 0.8058], ["O", 0.62, 0.6836, 0.6335], ["Si", 0.0372, 0.5308, 0.3515], ["O", 0.2745, 0.9735, 0.2342], ["Si", 0.9046, 0.6889, 0.4986], ["O", 0.1101, 0.9986, 0.6113], ["O", 0.7282, 0.8108, 0.1611], ["O", 0.7892, 0.3271, 0.577], ["O", 0.5631, 0.1373, 0.6378], ["O", 0.2165, 0.1734, 0.4726], ["Si", 0.4986, 0.6254, 0.9513], ["Si", 0.5228, 0.6738, 0.5328], ["La", 0.1319, 0.206, 0.0038], ["O", 0.5955, 0.6797, 0.0312], ["O", 0.1161, 0.631, 0.7239], ["Si", 0.1816, 0.7541, 0.7019], ["Si", 0.8632, 0.2911, 0.1029], ["O", 0.1068, 0.8528, 0.7735], ["La", 0.2694, 0.6183, 0.4561], ["La", 0.8287, 0.4007, 0.7854], ["Si", 0.6448, 0.5871, 0.7329], ["O", 0.2947, 0.7939, 0.3597], ["O", 0.8226, 0.582, 0.5153], ["O", 0.0171, 0.73, 0.9993], ["O", 0.0764, 0.8676, 0.1697], ["La", 0.668, 0.8767, 0.345], ["O", 0.0183, 0.9517, 0.9732], ["O", 0.484, 0.3385, 0.1399], ["Si", 0.5238, 0.3818, 0.017], ["La", 0.4587, 0.1395, 0.2266], ["O", 0.9887, 0.2944, 0.1566], ["O", 0.8402, 0.0093, 0.2963], ["O", 0.5079, 0.2847, 0.9214], ["La", 0.0338, 0.5362, 0.0716], ["La", 0.8014, 0.4293, 0.3978], ["O", 0.8722, 0.3206, 0.9701], ["La", 0.9187, 0.734, 0.8155], ["Si", 0.0749, 0.9898, 0.7447], ["O", 0.0022, 0.4197, 0.6818], ["La", 0.2688, 0.9514, 0.496], ["O", 0.7994, 0.1701, 0.1434], ["O", 0.3662, 0.2306, 0.6824], ["O", 0.0293, 0.6357, 0.4468], ["O", 0.7713, 0.0974, 0.5425], ["O", 0.651, 0.4387, 0.0114], ["O", 0.2901, 0.3823, 0.5013], ["O", 0.6229, 0.9331, 0.5377], ["O", 0.9333, 0.7663, 0.6113], ["O", 0.0136, 0.407, 0.4099], ["Si", 0.0826, 0.4975, 0.766], ["La", 0.9425, 0.9493, 0.4976], ["O", 0.2189, 0.8394, 0.9993], ["O", 0.8471, 0.1855, 0.729], ["O", 0.8525, 0.7891, 0.4144], ["O", 0.2598, 0.2835, 0.2866], ["O", 0.4469, 0.5609, 0.5523], ["Si", 0.0838, 0.8459, 0.0293], ["O", 0.4499, 0.5013, 0.991], ["La", 0.4727, 0.8357, 0.7383], ["La", 0.8485, 0.9671, 0.0759], ["O", 0.7895, 0.3928, 0.1708], ["La", 0.4957, 0.3627, 0.5718], ["O", 0.6396, 0.5465, 0.2236], ["La", 0.0493, 0.2214, 0.3383], ["O", 0.6424, 0.1008, 0.2978], ["O", 0.165, 0.3893, 0.0476], ["O", 0.4406, 0.7815, 0.5487], ["O", 0.9316, 0.9788, 0.7431], ["Si", 0.4369, 0.1169, 0.7032], ["O", 0.4191, 0.5525, 0.3061], ["O", 0.3954, 0.7148, 0.9485], ["Si", 0.7744, 0.1321, 0.2809], ["O", 0.9766, 0.1817, 0.5414], ["O", 0.1879, 0.7781, 0.5671], ["O", 0.0958, 0.0933, 0.1742], ["O", 0.8356, 0.2301, 0.3536], ["Si", 0.1329, 0.9769, 0.2352], ["O", 0.7689, 0.6013, 0.7882], ["O", 0.3261, 0.1735, 0.0068], ["La", 0.3052, 0.4497, 0.1674], ["O", 0.583, 0.6687, 0.4048], ["O", 0.4337, 0.229, 0.419], ["Si", 0.826, 0.0603, 0.7906], ["O", 0.942, 0.5487, 0.2555], ["O", 0.7926, 0.6027, 0.0692], ["O", 0.3856, 0.999, 0.6536], ["Si", 0.6608, 0.0406, 0.6083], ["O", 0.095, 0.9802, 0.3682], ["O", 0.4609, 0.0839, 0.8367], ["Si", 0.3596, 0.8615, 0.2603], ["O", 0.5437, 0.6309, 0.8213]]}, "structure_after_r2scan": {"lattice_angstrom": [[12.0, -0.069, 0.332], [-0.069, 11.283, 0.058], [0.332, 0.058, 11.971]], "sites_fractional": [["Si", 0.2987, 0.7389, 0.0377], ["La", 0.1477, 0.2546, 0.6453], ["O", 0.6241, 0.4506, 0.7061], ["Si", 0.5571, 0.5371, 0.3347], ["O", 0.1744, 0.5583, 0.3084], ["O", 0.4878, 0.0835, 0.0534], ["Si", 0.4415, 0.1576, 0.9521], ["Si", 0.7259, 0.7365, 0.0512], ["Si", 0.8515, 0.2061, 0.5833], ["O", 0.8025, 0.0693, 0.9211], ["Si", 0.3001, 0.27, 0.4255], ["O", 0.9676, 0.5309, 0.8735], ["O", 0.491, 0.9059, 0.2824], ["O", 0.3584, 0.7724, 0.1517], ["O", 0.3056, 0.7452, 0.7636], ["O", 0.7125, 0.9965, 0.7321], ["O", 0.1491, 0.387, 0.8386], ["O", 0.226, 0.6196, 0.0567], ["O", 0.7831, 0.8091, 0.9471], ["Si", 0.7276, 0.4951, 0.1199], ["O", 0.6011, 0.4296, 0.4099], ["O", 0.1136, 0.1044, 0.79], ["O", 0.6118, 0.6821, 0.6299], ["Si", 0.0425, 0.5542, 0.3471], ["O", 0.2972, 0.9759, 0.2494], ["Si", 0.9005, 0.6973, 0.5046], ["O", 0.1003, 0.9913, 0.6056], ["O", 0.732, 0.8189, 0.159], ["O", 0.7927, 0.3303, 0.574], ["O", 0.5623, 0.1331, 0.641], ["O", 0.2234, 0.1625, 0.4815], ["Si", 0.5081, 0.6329, 0.9558], ["Si", 0.5206, 0.6712, 0.5329], ["La", 0.1288, 0.2042, 0.9796], ["O", 0.5999, 0.6853, 0.0348], ["O", 0.1212, 0.6153, 0.7419], ["Si", 0.1861, 0.7426, 0.7141], ["Si", 0.8413, 0.2721, 0.0783], ["O", 0.1067, 0.8481, 0.7759], ["La", 0.2747, 0.6066, 0.4664], ["La", 0.8182, 0.3983, 0.7779], ["Si", 0.6435, 0.5881, 0.7283], ["O", 0.308, 0.7869, 0.3679], ["O", 0.8207, 0.5842, 0.5215], ["O", 0.0151, 0.7604, 0.003], ["O", 0.1076, 0.8774, 0.1668], ["La", 0.6743, 0.8755, 0.3495], ["O", 0.0469, 0.9895, 0.9869], ["O", 0.4744, 0.3325, 0.1427], ["Si", 0.527, 0.3786, 0.0246], ["La", 0.475, 0.1338, 0.2344], ["O", 0.955, 0.2073, 0.1079], ["O", 0.8377, 0.0138, 0.2779], ["O", 0.5206, 0.2806, 0.9282], ["La", 0.0276, 0.5553, 0.0702], ["La", 0.8057, 0.4374, 0.3967], ["O", 0.8416, 0.312, 0.9509], ["La", 0.915, 0.735, 0.811], ["Si", 0.0684, 0.9833, 0.7381], ["O", 0.0083, 0.4144, 0.688], ["La", 0.2705, 0.9468, 0.4987], ["O", 0.7488, 0.1778, 0.1421], ["O", 0.3666, 0.2333, 0.6852], ["O", 0.0239, 0.6528, 0.4467], ["O", 0.7715, 0.0956, 0.5412], ["O", 0.6536, 0.432, 0.0282], ["O", 0.2807, 0.3823, 0.5109], ["O", 0.6216, 0.9249, 0.5453], ["O", 0.9298, 0.7749, 0.6132], ["O", 0.0099, 0.4212, 0.3942], ["Si", 0.0691, 0.484, 0.7873], ["La", 0.951, 0.9633, 0.4814], ["O", 0.2293, 0.8468, 0.9864], ["O", 0.8481, 0.181, 0.723], ["O", 0.8484, 0.7986, 0.4221], ["O", 0.2594, 0.2959, 0.3009], ["O", 0.4479, 0.5513, 0.5527], ["Si", 0.0996, 0.8679, 0.0289], ["O", 0.4589, 0.5032, 0.9963], ["La", 0.4667, 0.8327, 0.7397], ["La", 0.8614, 0.9755, 0.0721], ["O", 0.8214, 0.3989, 0.1526], ["La", 0.5008, 0.3529, 0.5721], ["O", 0.6551, 0.5387, 0.2301], ["La", 0.0549, 0.2522, 0.2835], ["O", 0.6432, 0.0987, 0.3232], ["O", 0.122, 0.3808, 0.1245], ["O", 0.4373, 0.7791, 0.5511], ["O", 0.9296, 0.9698, 0.7584], ["Si", 0.433, 0.1147, 0.7053], ["O", 0.4292, 0.5395, 0.3058], ["O", 0.4081, 0.7257, 0.9511], ["Si", 0.7673, 0.1375, 0.2772], ["O", 0.9746, 0.1819, 0.5325], ["O", 0.1964, 0.764, 0.5811], ["O", 0.1475, 0.1107, 0.1685], ["O", 0.8381, 0.2384, 0.336], ["Si", 0.1607, 0.9884, 0.2335], ["O", 0.7658, 0.6062, 0.7735], ["O", 0.3152, 0.2001, 0.9736], ["La", 0.2994, 0.4546, 0.1722], ["O", 0.5837, 0.6638, 0.4057], ["O", 0.4295, 0.2298, 0.4191], ["Si", 0.8205, 0.0547, 0.7918], ["O", 0.9563, 0.5782, 0.2509], ["O", 0.7952, 0.6096, 0.0659], ["O", 0.378, 0.9968, 0.6552], ["Si", 0.6621, 0.0353, 0.6114], ["O", 0.1043, 0.9891, 0.3593], ["O", 0.4564, 0.0792, 0.8347], ["Si", 0.3702, 0.851, 0.2614], ["O", 0.5537, 0.6375, 0.8265]]}, "run_times": ["r²SCAN and HSE06 on the channel's crystal in our DFT code (8 atoms): 44 s on 16 vCPUs (Intel Xeon).", "melt, quench and vibrations of the glass with PET-MAD, 6 runs (112 atoms): 1,949 to 2,708 s each on 4 vCPUs (AMD EPYC).", "r²SCAN relaxation of the glass in our DFT code, 6 runs (112 atoms): 209 to 543 s each on 16 vCPUs (AMD EPYC).", "levels of the glass in our DFT code, once with HSE06 and twice with dielectric-dependent PBE0, 6 runs (112 atoms): 307 to 638 s each on 16 vCPUs (AMD EPYC).", "melt and quench of the insulator on the channel with PET-MAD, 10 runs (230 atoms): 713 to 1,397 s each on 16 vCPUs (AMD EPYC).", "r²SCAN relaxation of the stack in our DFT code, 10 runs (230 atoms): 295 to 746 s each on 16 vCPUs (AMD EPYC, Intel Xeon)."]}